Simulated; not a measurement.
{"formula": "La7Ru4C9", "space_group": "C2/m", "property": "electric field gradients and quadrupole couplings", "method": {"name": "r²SCAN", "program": "dft", "known_error": "In our tests on 74 crystals, 83 quadrupole couplings of various elements lay typically 10% from the measured ones, and within 25% four times in five, though small ones can be far off."}, "notes": ["The gradients are for atoms at rest. Vzz is the tensor's principal value of largest size. A coupling is the size of eQVzz/h, for the isotope's tabulated quadrupole moment Q (Stone, IAEA, INDC(NDS)-0833, 2021). A site's number counts its element's sites in the structure's order."], "caution": "Some of these results are doubtful; see the notes after them.", "structure": {"cell": {"a": 11.988, "b": 5.425, "c": 11.946, "beta": 110.69}, "sites": [["La", "2a", 0, 0, 0], ["La", "4i", 0.1411, 0, 0.6181], ["La", "4i", 0.1443, 0, 0.3208], ["La", "4i", 0.3721, 0, 0.1558], ["Ru", "4i", 0.3595, 0, 0.859], ["Ru", "4i", 0.4355, 0, 0.5717], ["C", "2b", 0, 0.5, 0], ["C", "4i", 0.0814, 0, 0.8209], ["C", "4i", 0.1988, 0, 0.8578], ["C", "4i", 0.3926, 0, 0.3882], ["C", "4i", 0.3863, 0, 0.7102]], "relaxed_in": "r²SCAN", "starting_structure": "a guess, made by putting other elements into another crystal's structure, and relaxing or resizing it with learned potentials"}, "values": {"sites": {"La1": {"Vzz_1e21_V_per_m2": 23.7, "asymmetry": 0.54, "Vzz_axis": "at 83° to its shortest bond (to C)", "isotope": "139La", "quadrupole_coupling_size_MHz": 118, "highest_NQR_line_MHz": 24.5}, "La2": {"Vzz_1e21_V_per_m2": -11.2, "asymmetry": 0.76, "Vzz_axis": "along b (towards a neighbouring C)", "isotope": "139La", "quadrupole_coupling_size_MHz": 55.9, "highest_NQR_line_MHz": 11.3}, "La3": {"Vzz_1e21_V_per_m2": 24.6, "asymmetry": 0.2, "Vzz_axis": "at 81° to its shortest bond (to C)", "isotope": "139La", "quadrupole_coupling_size_MHz": 122, "highest_NQR_line_MHz": 26.1}, "La4": {"Vzz_1e21_V_per_m2": 7.2, "asymmetry": 0.05, "Vzz_axis": "towards a neighbouring C", "isotope": "139La", "quadrupole_coupling_size_MHz": 35.9, "highest_NQR_line_MHz": 7.68}, "Ru1": {"Vzz_1e21_V_per_m2": 12.8, "asymmetry": 0.64, "isotope": "101Ru", "quadrupole_coupling_size_MHz": 143, "highest_NQR_line_MHz": 40.1}, "Ru2": {"Vzz_1e21_V_per_m2": -16.9, "asymmetry": 0.63, "isotope": "101Ru", "quadrupole_coupling_size_MHz": 188, "highest_NQR_line_MHz": 53.0}, "C1": {"Vzz_1e21_V_per_m2": -2.98, "asymmetry": 0.26}, "C2": {"Vzz_1e21_V_per_m2": -3.26, "asymmetry": 0.29}, "C3": {"Vzz_1e21_V_per_m2": -4.63, "asymmetry": 0.02}, "C4": {"Vzz_1e21_V_per_m2": 1.93, "asymmetry": 0.98}, "C5": {"Vzz_1e21_V_per_m2": -3.06, "asymmetry": 0.51}}}, "ground_state": {"method": "r²SCAN", "program": "dft", "energy_above_hull_meV_per_atom": 0, "magnetic_order": "none"}, "notes_on_the_results": {"notes": ["At Ru1, Ru2, C1, C2, C3, C4 and C5, a coarser mesh of k-points may change the gradient by up to a quarter, or by 0.04 × 10²¹ V/m² where it is small.", "Where the asymmetry is near 1, Vzz's sign and axis say little."]}, "run_times": {"this_property": ["r²SCAN single point with electric field gradients, 2 runs (20 atoms): 19 s (288 k-points) and 36 s (576 k-points) on 16 vCPUs (AMD EPYC)."]}}